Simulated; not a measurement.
{"formula": "CsAgCu2Cl4", "space_group": "I222", "property": "orbital make-up of the electronic states", "method": {"name": "r²SCAN+rVV10, with Löwdin's projections of the states", "program": "our DFT code", "known_error": "In our tests on 61 crystals, our DFT code and VASP agreed within 0.05 eV on a centre and 1 point on a share nine times in ten, but another choice of orbitals often changes a share by 10 to 60% of itself, and typically moves a centre by 0.1 eV, or by 0.3 for an early metal's d and 0.7 for a metal's p."}, "notes": ["Our DFT code projects the states on free atoms' orbitals, made orthogonal by Löwdin's method, and our own script averages over energy, so counts and shares are approximate.", "A shell's centre is the mean energy of the middle 80% of its filled states, over all its element's atoms, and its marks are the means around their 10% and 90% points. Its count includes its share of the bonds, so a formally empty shell has one too.", "Energies are from the valence-band top, and states are counted down to −12 eV, or −17 for Cs 5p and Cl 3p. A shell may have gaps between its marks, so its centre is a mean and needn't be a level. Weight in a distant band can pull a mark far out, and the centre too.", "The shares of the highest filled and the lowest empty state are means over any states that are degenerate with them. Those within 0.3 eV can differ, since a flatter band nearby can outweigh that state.", "The empty d shell of Cs isn't projected on, so the other atoms' shares take in part of that weight.", "These states are calculated without spin–orbit coupling, which would split Cs 5p.", "The remaining notes are on the crystal's structure and ground state.", "r²SCAN binds monovalent Cu in halides too weakly against divalent Cu and the metal, by 0.3 to 0.5 eV for each Cu atom in our tests against measurement. So it makes the real CuCl, CuBr and CuI unstable, and halides with less Cu too stable.", "r²SCAN+rVV10 puts Cu's and Ag's filled d levels too high, so such a compound's gap is typically 1 to 2 eV too narrow, and can close."], "caution": "Some of these results are doubtful; see the notes after them.", "structure": {"cell": {"a": 6.465, "b": 8.04, "c": 8.448}, "sites": [["Cs", "2a", 0, 0, 0], ["Ag", "2c", 0, 0, 0.5], ["Cu", "4j", 0, 0.5, 0.154], ["Cl", "8k", 0.2484, 0.3287, 0.823]], "relaxed_in": "r²SCAN+rVV10", "starting_structure": "a calculated one from the Alexandria database"}, "values": {"filled_shells": {"Cs 5p": {"electrons_per_atom": 6.0, "centre_eV": -7.77, "lower_mark_eV": -7.9, "upper_mark_eV": -7.0}, "Ag 4d": {"electrons_per_atom": 9.9, "centre_eV": -2.68, "lower_mark_eV": -4.4, "upper_mark_eV": -1.6}, "Cu 3d": {"electrons_per_atom": 9.7, "centre_eV": -1.19, "lower_mark_eV": -3.0, "upper_mark_eV": -0.6}, "Cl 3p": {"electrons_per_atom": 5.6, "centre_eV": -3.79, "lower_mark_eV": -5.2, "upper_mark_eV": -1.4}}, "shares_within_0.3_eV_of_the_valence_band_top_percent": {"Cu 3d": 69, "Cl 3p": 19, "Ag 4d": 2, "the rest": 10}, "shares_within_0.3_eV_of_the_conduction_band_bottom_percent": {"Cl 3p": 13, "Cu 3d": 13, "the rest": 74}, "shares_of_the_highest_filled_state_percent": {"Cu 3d": 68, "Cl 3p": 21, "Ag 4d": 1, "the rest": 10}, "shares_of_the_lowest_empty_state_percent": {"Cu 3d": 14, "Cl 3p": 11, "the rest": 75}}, "ground_state": {"method": "r²SCAN+rVV10", "program": "our DFT code", "energy_above_hull_meV_per_atom": 60, "magnetic_order": "none"}, "notes_on_the_results": {"notes": ["The highest energy at which Cs 5p holds most of the states is −7.62 eV, and the next band begins 1.80 eV above that.", "The rest of the states lies in shells that aren't named, such as most elements' outer s, or in no orbital, as between the atoms. At the conduction-band bottom it is so large that the named shells are a poor description. Most metals' empty p shells aren't projected on, so their neighbours' counts and shares take in part of that weight."]}, "run_times": {"this_property": ["Our DFT code, r²SCAN+rVV10 single point with density of states (8 atoms, 5×5×5 k-mesh, 11×11×11 k-mesh for the density of states): 40 s on 16 vCPUs (Intel Xeon)."]}}